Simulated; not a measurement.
{"formula": "Fr2ZrW3O12", "space_group": "C2", "property": "doping limits", "method": {"name": "r²SCAN supercells of the charged native defects, at one k-point, relaxed in VASP, given their energies by single points in our DFT code, corrected for their size, and set against HSE06's band edges", "program": "VASP 6.6.1 for the supercells' structures, with our DFT code for their energies, our DFT code for the band edges and the permittivity, and pydefect 0.10.1 for the correction", "known_error": "Where two crystals' limits differed by 0.75 eV or more, the one with the lower value had reached the higher measured carrier density in 26 of 26 p-type pairs, mostly against three oxides, and 36 of 47 n-type ones, and in wide gaps the limits can be too hopeful by 0.7 eV or more. Those tests had VASP's energies for the supercells, and not our DFT code's. The cells weren't relaxed again in our DFT code, which would usually change the energies only slightly."}, "notes": ["The limits are from vacancies of Fr, Zr, W and O; the vacancy of a whole WO₆ ion; interstitial Fr, Zr, W and O; the antisites O on Fr, O on Zr, O on W, Fr on O, Zr on O, Zr on Fr, W on O, W on Fr, W on Zr and Zr on W. Of the sites of O, only three were calculated. Net charges are in brackets, with any spin. With its electrons paired, each is taken at its usual charges, or, if it has none, at growing charges of both signs, up to one that is too great for it, and beyond 4 only as far as its ions' full charges lead. Unpaired electrons are tried where one of those states has a level for them. A listed state needn't be the defect's stable one anywhere in the gap, and at a high charge may include carriers that the host traps beside it. No molecular ion was calculated as an interstitial. The supercell has 72 atoms, and its images lie 10.5 Å apart. There, at one mean-value k-point, away from Γ, VASP relaxed 148 defect structures with PBEsol, and then, with r²SCAN, each defect's best at each charge that it held. A relaxation stops, often at its first step in the second functional, once it is predicted to gain under 4 meV more in the first or 8 meV in the second, and that gain is counted. One that runs out of steps may have up to 50 meV left. The size correction (after Kumagai and Oba) uses a static permittivity of 19 to 26 by axis.", "A limit is the Fermi level at which the first of these native defects costs nothing, and says nothing of whether a dopant dissolves or is shallow.", "The remaining notes are on the crystal's structure and ground state.", "Nearly all the compounds of Fr from which the hull is built are copies of like elements' compounds, so a missing competing phase is likelier than usual.", "In a wide-gap oxide of Ti, V, Nb, Ta, Mo or W, the gap in r²SCAN is typically 0 to 15% below the measured edge of absorption, by our tests."], "values": {"host_band_gap_eV": 4.39, "p_type_limit_above_valence_band_eV": 2.59, "n_type_limit_below_conduction_band_eV": 0.17, "growth_for_these_limits": "the best for each doping", "are_only_lower_bounds": true}, "structure": {"cell": {"a": 12.809, "b": 7.478, "c": 7.409, "beta": 124.93}, "sites": [["Fr", "4c", 0.1274, 0, 0.3775], ["Zr", "2a", 0, 0.5262, 0], ["W", "2b", 0, 0.4798, 0.5], ["W", "4c", 0.247, 0.735, 0.9796], ["O", "4c", 0.0617, 0.5257, 0.3288], ["O", "4c", 0.1214, 0.3238, 0.689], ["O", "4c", 0.1275, 0.6922, 0.6924], ["O", "4c", 0.1316, 0.3288, 0.0577], ["O", "4c", 0.1354, 0.718, 0.0659], ["O", "4c", 0.1901, 0.0125, 0.9399]], "relaxed_in": "r²SCAN", "starting_structure": "a guess, made by putting other elements into another crystal's structure, with its cell estimated from like compounds, by learned potentials and a fit to DFT's volumes"}, "ground_state": {"method": "r²SCAN", "program": "our DFT code", "energy_above_hull_meV_per_atom": 0, "magnetic_order": "none"}, "notes_on_the_results": {"notes": ["Aligned by the mean electrostatic potential, HSE06's valence-band top lies 0.71 eV below r²SCAN's, and its conduction-band bottom 0.38 eV above r²SCAN's, whose gap is 3.29 eV with the supercell's settings. These values leave out spin–orbit coupling, which narrows the ground state's gap by 0.05 eV. HSE06 can make a gap this wide too narrow, and both limits too hopeful. In our tests the limits were up to 0.7 eV too hopeful in main-group oxides and nitrides, and the gaps fell shortest in salts, while those of titanates and a tantalate were about right. The chemical potentials are bounded by the crystal's competing phases, calculated in our DFT code with r²SCAN at 0 K, and by O₂ at 1000 K and 1 bar, with free energies from CODATA and the NIST-JANAF tables. Any lower form of its own formula is ignored.", "The formation energies and limits are from single points in our DFT code with r²SCAN, at the same k-point, on the structures that VASP relaxed in that functional. The elements' energies are our DFT code's too, as the chemical potentials are. The structures, the spins and the orbitals that decide which states count are VASP's. So are r²SCAN's own gap and band edges above, and the energy by which the perfect crystal traps a carrier, which therefore compares only roughly with the energies here.", "p-type limit: 2.59 eV, counted from the valence-band top into the gap. With the Fermi level there, W on Zr (2+) costs nothing. This is in the growth that favours p-type doping most, with chemical potentials, counted from the elements at 0 K, of −2.68 eV for Fr, −9.03 eV for Zr, −6.55 eV for W and −1.10 eV for O, in equilibrium with O₂ gas at 1000 K and 1 bar, solid ZrO₂ from the Materials Project and solid Fr₂WO₄ (structure by analogy). The limit depends on how stable solid Fr₂WO₄ really is, for which only a predicted structure was used.", "In that growth, with the Fermi level at the valence-band top, the formation energies, in the order in which the donors would pin it, are −5.17 eV for W on Zr (2+), an uncertain amount for the WO₆ vacancy (6+), −3.66 eV for the O vacancy (2+), an uncertain amount for the WO₆ vacancy (7+, spin 1/2), an uncertain amount for W on O (8+), an uncertain amount for W on Fr (5+), an uncertain amount for Zr on O (6+), an uncertain amount for W on O (7+, spin 1/2), −3.45 eV for Fr on O (3+), an uncertain amount for interstitial W (7+, spin 1/2), an uncertain amount for W on O (6+), an uncertain amount for W on Fr (4+, spin 1/2), an uncertain amount for Zr on O (5+, spin 1/2), −2.84 eV for Zr on Fr (3+), an uncertain amount for interstitial W (5+, spin 1/2), an uncertain amount for W on O (5+, spin 1/2), −1.65 eV for Zr on O (4+), −0.51 eV for interstitial Zr (3+, spin 1/2), −0.12 eV for W on O (4+), 1.58 eV for Zr on O (3+, spin 1/2), 2.78 eV for O on W (4+), an uncertain amount for O on Fr (2+, spin 1/2), an uncertain amount for O on Fr (3+), an uncertain amount for W on O (3+, spin 1/2), 3.53 eV for O on W (3+, spin 1/2), 4.92 eV for O on W (2+, spin 1), 5.00 eV for Zr on O (2+), 2.94 eV for O on Fr (+), 6.63 eV for W on O (2+), 6.87 eV for O on Zr (+, spin 3/2) and 7.38 eV for O on W (+, spin 1/2). The energy of interstitial Fr (+) isn't given, since its structure may not be the lowest. The energy of interstitial Zr (4+) isn't given, since its structure may not be the lowest. The energy of interstitial W (6+) isn't given, since its structure may not be the lowest. Where an amount is called uncertain, the potentials at the distant atoms, on which its correction for the supercell's size is aligned, disagree among themselves. Where a defect costs more at a greater charge, by these energies it never takes that charge with the Fermi level in the gap. For a lower form of O on W (4+) there is only a rough estimate from PBEsol, by which it would pin the Fermi level later. W on Zr (2+) has 6 O at 1.90 to 1.95 Å, where Zr had 6 O at 2.09 Å.", "n-type limit: 0.17 eV, counted from the conduction-band bottom into the gap. With the Fermi level there, Zr on W (2−) costs nothing. By HSE06's edges that is too near the edge to tell whether n-type doping is hindered. This is in the growth that favours n-type doping most, with chemical potentials, counted from the elements at 0 K, of −1.64 eV for Fr, −4.86 eV for Zr, 0.00 eV for W and −3.26 eV for O, in equilibrium with elemental W, solid Fr₂WO₄ (structure by analogy) and solid FrW₃O₉ (structure by analogy). The limit depends on how stable solid Fr₂WO₄ and solid FrW₃O₉ really are, for which only a predicted structure was used.", "In that growth, with the Fermi level at the conduction-band bottom, the formation energies, in the order in which the acceptors would pin it, are −0.34 eV for Zr on W (2−), an uncertain amount for O on Zr (7−, spin 1/2), an uncertain amount for the W vacancy (6−), 1.24 eV for the Zr vacancy (4−), an uncertain amount for O on Zr (6−), 0.53 eV for the Fr vacancy (−), an uncertain amount for O on W (6−), 4.71 eV for O on Zr (5−, spin 1/2), an uncertain amount for O on W (5−, spin 1/2), 5.29 eV for O on Zr (4−), 8.95 eV for O on W (4−), 6.78 eV for O on Fr (3−), 7.19 eV for O on Zr (3−, spin 1/2), 2.90 eV for Zr on W (−, spin 1/2), 6.03 eV for O on Fr (2−, spin 1/2), 6.29 eV for W on O (2−), 10.70 eV for O on W (3−, spin 1/2), 3.90 eV for interstitial O (−, spin 1/2), 9.49 eV for O on Zr (2−), 5.17 eV for O on Fr (−), 5.58 eV for Fr on O (−), 5.80 eV for W on O (−, spin 1/2), 12.87 eV for O on W (2−, spin 1), 11.73 eV for O on Zr (−, spin 1/2) and 15.96 eV for O on W (−, spin 3/2). The energy of interstitial O (2−) isn't given, since its structure may not be the lowest. Where an amount is called uncertain, the potentials at the distant atoms, on which its correction for the supercell's size is aligned, disagree among themselves. Where a defect costs more at a greater charge, by these energies it never takes that charge with the Fermi level in the gap. For the W vacancy (5−) there is only a rough estimate from PBEsol, by which it would pin the Fermi level later. Zr on W (2−) has 6 O at 2.03 to 2.19 Å, where W had 6 O at 1.79 to 2.16 Å.", "O on Zr (2+) is left out, since it doesn't hold that charge here, and takes electrons from the valence band or from distant atoms. Fr on O (+), O on W (8−), O on W (7−), Fr on O (3−), Fr on O (2−), Zr on O (2−), Zr on O (−), W on O (4−) and W on O (3−) are left out, since each doesn't hold that charge here, and gives electrons to the conduction band or to distant atoms. Whether a defect holds a charge was tested only in PBEsol or r²SCAN, so a state that is left out might be held with the Fermi level between r²SCAN's band edge and HSE06's. The n-type limit lies beyond r²SCAN's own band edge, so such a state could pin the Fermi level sooner. One of the runs for O on Fr (3−) gave no usable energy, so a cheaper form may have been missed. A hole or an electron in a wide orbital that is made of a band's own states is taken to move with that band's edge from r²SCAN to HSE06. The formation energies above include that change, which is 0.71 eV for the WO₆ vacancy (7+, spin 1/2), 1.43 eV for O on Fr (3+), 0.38 eV for O on Fr (2−, spin 1/2), 1.51 eV for Fr on O (−) and 0.76 eV for W on O (2−).", "A self-trapped electron in the perfect crystal, which isn't counted here, costs nothing with the Fermi level 0.53 eV below the conduction-band bottom, by VASP, so it may pin the Fermi level there first."]}, "run_times": {"this_property": ["Our DFT code, r²SCAN single point, 62 runs: from 34 s (18 atoms, 3×3×3 k-mesh) to 9.9 min (72 atoms, 1 k-point, spin-polarised, charged cell) on 4 vCPUs (Intel Xeon), summing to 4.9 h.", "Our DFT code, HSE06 single point with band energies (18 atoms, 16 k-points, bands at 2 k-points): 1.7 min on 16 vCPUs (Intel Xeon).", "Our DFT code, r²SCAN single point with band energies (18 atoms, 4×4×4 k-mesh, bands at 4 k-points): 93 s on 4 vCPUs (Intel Xeon).", "Our DFT code, r²SCAN DFPT Γ-point phonons, permittivity and Born charges with their ground state (18 atoms, 3×3×3 k-mesh, 4×4×4 k-mesh for the field's response in a reduced basis): 8.2 min on 16 vCPUs (AMD EPYC).", "pydefect, finite-size charge corrections, 211 runs: 1 to 4 s each on 4 vCPUs, summing to 7.6 min.", "Its runs, timed or not, include those on the perfect crystal, and any on an element, but not those behind its hull of competing phases."]}}